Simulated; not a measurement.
{"material": "amorphous Nb₀.₇Ti₀.₃O₁.₄₃N₀.₆₁ on Si", "family": "amorphous insulators on silicon, germanium and other cubic channels", "design": {"channel": "Si", "host": "Nb", "guest": "Ti", "share": 0.3, "nitrogen": 0.3}, "what": "one cell of amorphous Nb₀.₇Ti₀.₃O₁.₄₃N₀.₆₁", "formula": "Nb24Ti10N20O50", "method": "Quenched from the melt with the learned potential PET-MAD, which also gave the vibrations, and relaxed with its cell in r²SCAN (our DFT code). The gap with vibrations is from one snapshot, so its difference from the gap at rest is noisy. A gap is at Γ. It passes over one filled level for every 20 anions, and up to as many empty ones that are spread over fewer than ten atoms. The optical permittivity is from r²SCAN in VASP.", "check_against_measurements": {"summary": "This method failed its check, against internal photoemission from one group on 12 channels and photoemission from seven groups on silicon. Between channels, a change in the insulator's conduction edge over the channel's valence edge was 0.68 eV off (root mean square), where 0.5 was allowed and predicting no change gives 0.70. A change of insulator was 0.69 eV off for electrons, against 0.64, and 0.87 for holes, against 0.92. Without silica, both were about twice as far off as predicting no change. Against internal photoemission, the conduction edges of insulators other than silica lay 0.5 eV too low on silicon, on average, and 0.5 eV too high on germanium. Barriers for holes were 0.7 eV too high on average, and Al₂O₃'s and HfO₂'s on silicon 0.9 to 2.3 eV too high. Nine of the alloy channels weren't compared, SiGe among them. The channel's gap, which the barrier for electrons subtracts, is unchecked, as are the density, the permittivity and the bonds.", "properties": {}}, "caveats": ["By our own rule, a cell is partly crystallised if its cations' strongest Bragg peak is over half a perfect crystal's. Glassy ones have 0.15 to 0.4 of it, and some lie between.", "The hybrid's gaps of these glasses can miss those of real films by about 2 eV either way. Silica's is 9.9 eV against a measured 8.9 (Afanas'ev and Stesmans, 2000)."], "quench_ps": 14.7, "partly_crystallised": false, "density_g_cm3": 4.223, "optical_permittivity_zz": 6.08, "gap_ev": {"r2scan": 2.494, "hse06": 3.306, "dielectric_dependent_pbe0": 3.402, "dielectric_dependent_pbe0_with_vibrations": 2.97}, "cations": {"Nb": {"anions_around": 5.667, "median_bond_angstrom": 1.996}, "Ti": {"anions_around": 5.1, "median_bond_angstrom": 1.951}}, "largest_force_left_ev_angstrom": 0.265, "structure_from_learned_potential": {"lattice_angstrom": [[11.602, 0.0, 0.0], [0.0, 11.602, 0.0], [0.0, 0.0, 11.602]], "sites_fractional": [["N", 0.2749, 0.244, 0.1706], ["O", 0.7225, 0.611, 0.0695], ["Nb", 0.4007, 0.8613, 0.1799], ["O", 0.6955, 0.9197, 0.8145], ["Nb", 0.628, 0.244, 0.8034], ["O", 0.8021, 0.5289, 0.8425], ["O", 0.2522, 0.7641, 0.127], ["N", 0.6485, 0.3823, 0.9214], ["Ti", 0.2151, 0.1047, 0.0835], ["O", 0.7394, 0.1484, 0.8711], ["O", 0.804, 0.1713, 0.5495], ["O", 0.6002, 0.5185, 0.6071], ["Nb", 0.4522, 0.8683, 0.4445], ["O", 0.0515, 0.335, 0.2442], ["O", 0.3419, 0.8225, 0.3314], ["Nb", 0.5974, 0.8213, 0.7189], ["Nb", 0.8777, 0.6547, 0.1506], ["N", 0.2323, 0.8727, 0.8854], ["Ti", 0.3574, 0.6587, 0.6283], ["O", 0.4601, 0.7018, 0.1126], ["Nb", 0.6694, 0.0132, 0.9469], ["O", 0.0948, 0.1945, 0.0597], ["Nb", 0.6875, 0.9241, 0.2059], ["Nb", 0.8122, 0.3425, 0.5557], ["O", 0.7834, 0.3947, 0.1652], ["Ti", 0.712, 0.7019, 0.3697], ["O", 0.8436, 0.7257, 0.4537], ["O", 0.6135, 0.6829, 0.8616], ["O", 0.4023, 0.9297, 0.0347], ["O", 0.4784, 0.2971, 0.5496], ["N", 0.4539, 0.2842, 0.8439], ["O", 0.7104, 0.332, 0.6955], ["O", 0.2917, 0.1262, 0.9477], ["Nb", 0.365, 0.9739, 0.8774], ["O", 0.1931, 0.345, 0.4396], ["N", 0.2776, 0.2321, 0.6216], ["Ti", 0.2348, 0.5367, 0.8568], ["Nb", 0.8566, 0.0556, 0.4538], ["O", 0.5661, 0.1406, 0.6856], ["N", 0.5335, 0.9164, 0.2635], ["O", 0.1726, 0.3757, 0.9501], ["Nb", 0.0714, 0.256, 0.3889], ["Nb", 0.1398, 0.8041, 0.7664], ["N", 0.3347, 0.0735, 0.7362], ["Nb", 0.6035, 0.7072, 0.0152], ["O", 0.4659, 0.4644, 0.3505], ["N", 0.2723, 0.4753, 0.1647], ["Nb", 0.0348, 0.333, 0.8445], ["N", 0.4994, 0.3596, 0.1133], ["O", 0.7465, 0.9959, 0.3533], ["N", 0.24, 0.6648, 0.7451], ["N", 0.7614, 0.7743, 0.2316], ["Ti", 0.8757, 0.7812, 0.5907], ["Nb", 0.3962, 0.366, 0.2303], ["O", 0.0627, 0.5072, 0.821], ["O", 0.9078, 0.5638, 0.2773], ["N", 0.1248, 0.5034, 0.5747], ["O", 0.9645, 0.3576, 0.6973], ["O", 0.9541, 0.122, 0.3522], ["Ti", 0.3136, 0.6065, 0.0768], ["N", 0.1162, 0.1885, 0.7933], ["O", 0.5762, 0.7573, 0.426], ["N", 0.7428, 0.7326, 0.6728], ["Nb", 0.8051, 0.4349, 0.9903], ["Nb", 0.4245, 0.1366, 0.6026], ["N", 0.8413, 0.5158, 0.6019], ["O", 0.0025, 0.7104, 0.6588], ["O", 0.6932, 0.5518, 0.337], ["O", 0.8998, 0.9339, 0.5547], ["O", 0.2592, 0.4014, 0.7526], ["Nb", 0.726, 0.5693, 0.7051], ["N", 0.3819, 0.537, 0.9403], ["Nb", 0.1271, 0.8126, 0.0292], ["Nb", 0.5432, 0.4248, 0.4866], ["O", 0.4681, 0.8715, 0.8153], ["Nb", 0.4886, 0.4007, 0.9561], ["N", 0.699, 0.3656, 0.4431], ["Nb", 0.1518, 0.1093, 0.6588], ["O", 0.3719, 0.5109, 0.5591], ["O", 0.052, 0.1713, 0.5497], ["O", 0.0329, 0.7848, 0.8848], ["Ti", 0.8049, 0.4374, 0.3103], ["O", 0.5562, 0.9059, 0.5929], ["O", 0.1829, 0.6262, 0.9841], ["Ti", 0.2949, 0.2384, 0.8061], ["O", 0.4927, 0.6914, 0.685], ["O", 0.5292, 0.0723, 0.9221], ["O", 0.4307, 0.2321, 0.3284], ["N", 0.9069, 0.3225, 0.9421], ["O", 0.1267, 0.9616, 0.0748], ["O", 0.7277, 0.0487, 0.1033], ["N", 0.4011, 0.0363, 0.4676], ["Nb", 0.1595, 0.3453, 0.1203], ["O", 0.9937, 0.7621, 0.1203], ["O", 0.3129, 0.0155, 0.2069], ["Nb", 0.006, 0.534, 0.6669], ["O", 0.9252, 0.5454, 0.0418], ["O", 0.3474, 0.7901, 0.5438], ["N", 0.6481, 0.8581, 0.0389], ["Ti", 0.3299, 0.1137, 0.3294], ["O", 0.1295, 0.9395, 0.6723], ["O", 0.9217, 0.3533, 0.426], ["Ti", 0.2531, 0.4049, 0.5827], ["O", 0.179, 0.1341, 0.3587]]}, "structure_after_r2scan": {"lattice_angstrom": [[11.394, 0.075, 0.046], [0.075, 11.34, 0.128], [0.046, 0.128, 11.531]], "sites_fractional": [["N", 0.1829, 0.2488, 0.2116], ["O", 0.7562, 0.6046, 0.051], ["Nb", 0.3832, 0.8727, 0.1843], ["O", 0.7005, 0.9235, 0.8254], ["Nb", 0.6329, 0.2481, 0.7998], ["O", 0.7726, 0.5251, 0.8322], ["O", 0.2456, 0.7765, 0.1338], ["N", 0.6376, 0.3661, 0.9443], ["Ti", 0.1868, 0.1226, 0.0802], ["O", 0.7523, 0.1499, 0.8655], ["O", 0.7902, 0.1725, 0.564], ["O", 0.6111, 0.5184, 0.5458], ["Nb", 0.4882, 0.8665, 0.4516], ["O", 0.9893, 0.3532, 0.2417], ["O", 0.3371, 0.8794, 0.3535], ["Nb", 0.6163, 0.8175, 0.7417], ["Nb", 0.8937, 0.6435, 0.1484], ["N", 0.2344, 0.8825, 0.8849], ["Ti", 0.3915, 0.6456, 0.6437], ["O", 0.4591, 0.7005, 0.1297], ["Nb", 0.6787, 0.0297, 0.9633], ["O", 0.0788, 0.2308, 0.0209], ["Nb", 0.6916, 0.9271, 0.2193], ["Nb", 0.8591, 0.3307, 0.5752], ["O", 0.7755, 0.3818, 0.1531], ["Ti", 0.7403, 0.6745, 0.3656], ["O", 0.8622, 0.7374, 0.4528], ["O", 0.6013, 0.7127, 0.905], ["O", 0.4198, 0.9288, 0.0381], ["O", 0.498, 0.2934, 0.5212], ["N", 0.453, 0.2948, 0.8264], ["O", 0.7045, 0.3506, 0.693], ["O", 0.284, 0.1294, 0.9525], ["Nb", 0.3755, 0.9756, 0.8773], ["O", 0.1939, 0.3496, 0.4265], ["N", 0.2808, 0.2326, 0.6129], ["Ti", 0.2303, 0.5401, 0.8588], ["Nb", 0.8596, 0.0693, 0.4601], ["O", 0.5796, 0.1369, 0.6897], ["N", 0.5337, 0.9125, 0.2656], ["O", 0.1667, 0.4047, 0.9571], ["Nb", 0.0771, 0.2565, 0.367], ["Nb", 0.1497, 0.8118, 0.7555], ["N", 0.3554, 0.0834, 0.7422], ["Nb", 0.6203, 0.7172, 0.0569], ["O", 0.4602, 0.4343, 0.3177], ["N", 0.2377, 0.4815, 0.1695], ["Nb", 0.0449, 0.3312, 0.8565], ["N", 0.4219, 0.3047, 0.099], ["O", 0.7537, 0.9908, 0.3662], ["N", 0.2533, 0.6725, 0.7415], ["N", 0.7525, 0.7569, 0.2217], ["Ti", 0.8784, 0.793, 0.5907], ["Nb", 0.3505, 0.3401, 0.237], ["O", 0.0512, 0.514, 0.8182], ["O", 0.8975, 0.5755, 0.2947], ["N", 0.1119, 0.5018, 0.5733], ["O", 0.96, 0.3532, 0.7016], ["O", 0.96, 0.1241, 0.3452], ["Ti", 0.3068, 0.6115, 0.0829], ["N", 0.1164, 0.1889, 0.7777], ["O", 0.6123, 0.7529, 0.42], ["N", 0.7563, 0.7238, 0.6815], ["Nb", 0.7892, 0.4307, 0.9904], ["Nb", 0.4458, 0.1522, 0.594], ["N", 0.8403, 0.5095, 0.5869], ["O", 0.0137, 0.7251, 0.6544], ["O", 0.6868, 0.5272, 0.3229], ["O", 0.9089, 0.9507, 0.5643], ["O", 0.2438, 0.4009, 0.753], ["Nb", 0.7069, 0.5583, 0.6877], ["N", 0.3747, 0.5342, 0.9492], ["Nb", 0.1222, 0.8268, 0.0157], ["Nb", 0.5843, 0.4114, 0.4319], ["O", 0.4571, 0.8617, 0.796], ["Nb", 0.4706, 0.3851, 0.9611], ["N", 0.7263, 0.3256, 0.4082], ["Nb", 0.149, 0.1217, 0.6308], ["O", 0.3666, 0.5116, 0.5665], ["O", 0.0171, 0.1896, 0.5517], ["O", 0.0325, 0.7982, 0.8751], ["Ti", 0.8198, 0.4108, 0.3018], ["O", 0.5847, 0.8881, 0.5968], ["O", 0.1828, 0.6459, 0.9805], ["Ti", 0.2956, 0.2271, 0.8007], ["O", 0.5398, 0.645, 0.7095], ["O", 0.5351, 0.0829, 0.9249], ["O", 0.3859, 0.1981, 0.324], ["N", 0.8973, 0.3278, 0.9277], ["O", 0.1034, 0.9828, 0.0614], ["O", 0.7157, 0.0687, 0.1219], ["N", 0.4359, 0.0323, 0.4825], ["Nb", 0.1065, 0.3814, 0.1208], ["O", 0.9941, 0.7676, 0.1154], ["O", 0.2893, 0.024, 0.1945], ["Nb", 0.9952, 0.5479, 0.664], ["O", 0.9675, 0.5143, 0.0755], ["O", 0.3894, 0.7626, 0.5371], ["N", 0.6697, 0.8726, 0.0483], ["Ti", 0.314, 0.0605, 0.3569], ["O", 0.1518, 0.9472, 0.6561], ["O", 0.945, 0.3606, 0.4356], ["Ti", 0.2471, 0.4079, 0.5805], ["O", 0.1803, 0.1062, 0.427]]}, "run_times": ["r²SCAN and HSE06 on the channel's crystal in our DFT code (8 atoms): 26 s on 16 vCPUs (Intel Xeon).", "melt, quench and vibrations of the glass with PET-MAD, 6 runs (104 atoms): 1,913 to 2,524 s each on 4 vCPUs (AMD EPYC).", "r²SCAN relaxation of the glass in our DFT code, 6 runs (104 atoms): 261 to 782 s each on 16 vCPUs (AMD EPYC, Intel Xeon).", "levels of the glass in our DFT code, once with HSE06 and twice with dielectric-dependent PBE0, 6 runs (104 atoms): 285 to 558 s each on 16 vCPUs (AMD EPYC, Intel Xeon).", "melt and quench of the insulator on the channel with PET-MAD, 10 runs (224 atoms): 581 to 1,327 s each on 16 vCPUs (AMD EPYC, Intel Xeon).", "r²SCAN relaxation of the stack in our DFT code, 10 runs (224 atoms): 144 to 467 s each on 16 vCPUs (AMD EPYC, Intel Xeon)."]}